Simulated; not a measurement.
{"material": "GaN with Ca on 12.5% of the cation sites and Si on 12.5% of the cation sites, stress-free", "wanted": "its permittivity, stiffness and piezoelectric constants", "series": ["GaN with 6 X on cation sites and 6 Si on cation sites, in a cell of 48 formula units, stress-free: the element X changes", "GaN with 6 Ca on cation sites and 6 X on cation sites, in a cell of 48 formula units, stress-free: the element X changes", "GaN with n Ca on cation sites and n Si on cation sites, in a cell of 48 formula units, stress-free: the number n changes"], "method": "Plane-wave PAW DFT in our DFT code, at 0 K, in a neutral periodic cell of 48 formula units, Ga36Ca6Si6N48, with a smooth cutoff centred at 570 eV (510 in HSE06). Structures were searched with the learned potential PET-MAD, and relaxed on the forces of r²SCAN+rVV10. The cations are in one fixed quasi-random arrangement. The cell's a and c are relaxed, and it keeps its hexagonal shape. Values in r²SCAN, PBEsol, LDA and HSE06 are each relaxed again in that functional, on its own lattice. Gaps are between the last filled and the first empty level on four k-points that include Γ, after a search for lower electronic states. Optical permittivities and Born charges are by perturbation theory, on k-points that our DFT code refines. The ions' harmonic response, the stiffness and the Berry phases are by finite differences on a shifted 2×2×2 k-mesh, and in HSE06 on those four points.", "definitions": "Permittivities are relative and at fixed strain, stiffnesses are at fixed field, and piezoelectric constants are the proper ones. All are those of one domain, with no part from moving walls, hopping defects or a change of phase. Axis 3 is c, from a cation to the anion that it bonds along c, and the tensors are averaged about it. d33f = e33/C33 and e31f = e31 − e33·C13/C33 are a clamped film's, kt² = e33²/(e33² + ε₀·ε33·C33), and the sound speed is the longitudinal one at open circuit. The effective polar frequency is that at which one vibration with all the Born charges' strength would give the ions' part of the permittivity. The shifts are means along axis 3, for a field or a strain along it, and linearity is tested only there. Coordinations are Hoppe's effective ones.", "known_errors": ["Mean errors of r²SCAN+rVV10 against measurements at room temperature, with marks that were set beforehand: undoped wurtzites' stiffness, 5% on 15 values (mark 10%); undoped wurtzites' piezoelectric constants, 17% on 6 values (mark 20%); undoped wurtzites' static permittivity, 8% on 5 values (mark 15%); d33 in wurtzite alloys other than AlScN, 57% on 4 values (mark 30%), which misses; their gain in d33, 37% on 6 changes with doping (mark 50%); wurtzites' optical permittivity, 12% on 11 values (mark 10%) and 37% on 5 changes with doping (mark 50%), which misses.", "For GaN alone, the sizes were off by these amounts: static permittivity +0 to +1% (2 values); stiffness −2 to +5% (5 values); optical permittivity +1% (1 value).", "Most alloys' measured values are films' or resonators', and laboratories differ by up to about half, so that error may not all be the method's. Strained films, GaN's piezoelectric constants and hosts other than AlN, GaN and ZnO weren't checked against measurements.", "Against denser k-meshes, in three alloys, the semilocal permittivities, stiffnesses and e33 moved by 0.2% at most, and the shears' e by under 2%.", "In 8 polar cells VASP, along our DFT code's patterns of shifts, differed on average by 12.6% in the ions' part of ε33, 1.2% in e33 and 0.3% in C33.", "In 12 nitride alloys, the standard deviation between two or three quasi-random arrangements was 0 to 8% in e33, 1 to 12% in d33f and 0 to 5% in ε33."], "phases": {"wurtzite": {"static_permittivity_33": {"r²SCAN+rVV10": 11.09, "r²SCAN": 11.2, "PBEsol": 11.8, "LDA": 11.34, "HSE06": 10.84}, "static_permittivity_11": {"r²SCAN+rVV10": 10.45, "r²SCAN": 10.56, "PBEsol": 11.07, "LDA": 10.66, "HSE06": 10.19}, "optical_permittivity_33": {"r²SCAN+rVV10": 5.46, "r²SCAN": 5.45, "PBEsol": 5.96, "LDA": 5.79, "HSE06": 5.13}, "optical_permittivity_11": {"r²SCAN+rVV10": 5.37, "r²SCAN": 5.35, "PBEsol": 5.85, "LDA": 5.7, "HSE06": 5.04}, "e33_C_per_m2": {"r²SCAN+rVV10": 0.86, "r²SCAN": 0.79, "PBEsol": 0.85, "LDA": 0.92, "HSE06": 0.82}, "e31_C_per_m2": {"r²SCAN+rVV10": -0.37, "r²SCAN": -0.33, "PBEsol": -0.36, "LDA": -0.4, "HSE06": -0.34}, "e15_C_per_m2": {"r²SCAN+rVV10": -0.34, "r²SCAN": -0.3, "PBEsol": -0.32, "LDA": -0.35, "HSE06": -0.3}, "d33_pm_per_V": {"r²SCAN+rVV10": 3.9, "r²SCAN": 3.6, "PBEsol": 4.0, "LDA": 4.2, "HSE06": 3.6}, "d31_pm_per_V": {"r²SCAN+rVV10": -1.8, "r²SCAN": -1.6, "PBEsol": -1.9, "LDA": -2.0, "HSE06": -1.7}, "d15_pm_per_V": {"r²SCAN+rVV10": -4.2, "r²SCAN": -3.7, "PBEsol": -4.2, "LDA": -4.4, "HSE06": -3.6}, "d33f_pm_per_V": {"r²SCAN+rVV10": 2.7, "r²SCAN": 2.51, "PBEsol": 2.81, "LDA": 2.86, "HSE06": 2.56}, "e31f_C_per_m2": {"r²SCAN+rVV10": -0.65, "r²SCAN": -0.58, "PBEsol": -0.64, "LDA": -0.71, "HSE06": -0.6}, "thickness_coupling_kt2_percent": {"r²SCAN+rVV10": 2.3, "r²SCAN": 2.0, "PBEsol": 2.2, "LDA": 2.6, "HSE06": 2.1}, "C33_GPa": {"r²SCAN+rVV10": 320, "r²SCAN": 316, "PBEsol": 302, "LDA": 323, "HSE06": 320}, "C11_GPa": {"r²SCAN+rVV10": 297, "r²SCAN": 293, "PBEsol": 281, "LDA": 300, "HSE06": 300}, "C12_GPa": {"r²SCAN+rVV10": 130, "r²SCAN": 124, "PBEsol": 121, "LDA": 132, "HSE06": 125}, "C13_GPa": {"r²SCAN+rVV10": 104, "r²SCAN": 100, "PBEsol": 99, "LDA": 107, "HSE06": 101}, "C44_GPa": {"r²SCAN+rVV10": 80, "r²SCAN": 81, "PBEsol": 76, "LDA": 79, "HSE06": 84}, "sound_speed_along_c_km_per_s": {"r²SCAN+rVV10": 7.85, "r²SCAN": 7.82, "PBEsol": 7.64, "LDA": 7.8, "HSE06": 7.87}, "gap_eV": {"r²SCAN+rVV10": 1.71, "r²SCAN": 1.7, "PBEsol": 1.3, "LDA": 1.52, "HSE06": 2.57}, "lattice_constants_A": {"r²SCAN+rVV10": [3.22, 5.203], "r²SCAN": [3.228, 5.214], "PBEsol": [3.225, 5.211], "LDA": [3.194, 5.164], "HSE06": [3.227, 5.207]}, "what_explains_them_in_r²SCAN+rVV10": {"c_over_a": 1.616, "mean_u": 0.3789, "least_and_most_buckling_of_a_column_A": [0.28, 0.79], "volume_per_cation_site_A3": 23.36, "density_g_per_cm3": 5.318, "by_element": {"Ga": {"coordination": 3.8, "bond_A": 1.945, "bader_charge_e": 1.65, "born_charge_11_33_e": [2.67, 2.78], "shift_against_N_pm_per_MV_per_cm": 0.28, "shift_against_N_pm_per_percent_of_strain": 0.7}, "Si": {"coordination": 3.9, "bond_A": 1.78, "bader_charge_e": 3.13, "born_charge_11_33_e": [3.17, 3.2], "shift_against_N_pm_per_MV_per_cm": 0.15, "shift_against_N_pm_per_percent_of_strain": 0.54}, "Ca": {"coordination": 4.0, "bond_A": 2.244, "bader_charge_e": 1.44, "born_charge_11_33_e": [2.18, 2.2], "shift_against_N_pm_per_MV_per_cm": 0.3, "shift_against_N_pm_per_percent_of_strain": 2.43}, "N": {"coordination": 3.5, "bond_A": 1.916, "bader_charge_e": -1.81, "born_charge_11_33_e": [-2.67, -2.76]}}, "largest_shear_stress_that_the_held_shape_leaves_GPa": 0.8, "effective_polar_frequency_11_33_per_cm": [520, 509], "ions'_part_of_the_permittivity_33": {"linear": 5.63, "between fields of ±1 MV/cm": 5.63}, "with_the_ions_clamped": {"e33_C_per_m2": -0.76, "C33_GPa": 427}, "ions'_part_of_e33_C_per_m2": {"linear": 1.63, "between strains of ±0.5%": 1.63}}}}, "changes": {"from": "GaN, stress-free", "the wurtzite phase's static permittivity along c": {"r²SCAN+rVV10": 0.55, "r²SCAN": 0.57, "PBEsol": 0.61, "LDA": 0.64, "HSE06": 0.56, "methods_agree_on_the_sign": "yes"}, "the wurtzite phase's e33, in C/m²": {"r²SCAN+rVV10": 0.07, "r²SCAN": 0.06, "PBEsol": 0.1, "LDA": 0.11, "HSE06": 0.05, "methods_agree_on_the_sign": "yes"}, "the wurtzite phase's d33 with its plane clamped, in pm/V": {"r²SCAN+rVV10": 0.74, "r²SCAN": 0.69, "PBEsol": 0.85, "LDA": 0.88, "HSE06": 0.64, "methods_agree_on_the_sign": "yes"}, "the wurtzite phase's thickness coupling kt², in %": {"r²SCAN+rVV10": 0.7, "r²SCAN": 0.6, "PBEsol": 0.7, "LDA": 0.9, "HSE06": 0.5, "methods_agree_on_the_sign": "yes"}, "the wurtzite phase's C33, in GPa": {"r²SCAN+rVV10": -84, "r²SCAN": -83, "PBEsol": -80, "LDA": -86, "HSE06": -81, "methods_agree_on_the_sign": "yes"}}, "r²SCAN+rVV10_structure_of_the_wurtzite_phase": {"cell_A": [[9.66, 0.0, 0.0], [0.0, 11.155, 0.0], [0.0, 0.0, 10.406]], "fractional_positions": {"Ga": "0.0003 0.9894 0.0005; 0.1698 0.2546 0.0007; 0.9998 0.1664 0.2495; 0.1609 0.4146 0.2532; 0.0001 0.9979 0.5018; 0.1630 0.2571 0.4976; 0.9964 0.1685 0.7484; 0.1620 0.4211 0.7394; 0.0017 0.4966 0.9986; 0.9925 0.6617 0.2512; 0.1654 0.9171 0.2514; 0.9978 0.5017 0.5022; 0.1532 0.7473 0.4970; 0.9966 0.6672 0.7506; 0.1583 0.9067 0.7549; 0.3329 0.1703 0.2485; 0.4990 0.4201 0.2500; 0.5002 0.2560 0.4950; 0.3254 0.4990 0.0102; 0.5014 0.7346 0.0047; 0.5062 0.9241 0.2561; 0.5118 0.7461 0.4924; 0.5087 0.9032 0.7513; 0.8341 0.2561 0.9982; 0.6687 0.1685 0.2525; 0.6688 0.0002 0.5058; 0.8334 0.2463 0.5004; 0.6645 0.1747 0.7460; 0.8363 0.4164 0.7456; 0.6760 0.4973 0.0052; 0.8323 0.7471 0.9978; 0.8293 0.9190 0.2573; 0.6687 0.5008 0.4966; 0.8341 0.7513 0.5015; 0.6771 0.6654 0.7457; 0.8391 0.9155 0.7485", "Si": "0.1649 0.7399 0.0083; 0.5012 0.2678 0.0111; 0.3336 0.6579 0.2511; 0.3262 0.5003 0.4931; 0.8362 0.4163 0.2535; 0.6697 0.6610 0.2535", "Ca": "0.3356 0.9967 0.9849; 0.3329 0.9998 0.5001; 0.3295 0.1685 0.7475; 0.5001 0.4223 0.7565; 0.3338 0.6808 0.7503; 0.6702 0.0086 0.9836", "N": "0.9965 0.9986 0.1883; 0.1624 0.2531 0.1885; 0.9994 0.1663 0.4355; 0.1705 0.4290 0.4361; 0.0026 0.0038 0.6901; 0.1399 0.2633 0.6782; 0.0019 0.1626 0.9415; 0.1664 0.4191 0.9354; 0.9856 0.4918 0.1932; 0.1762 0.7358 0.1871; 0.9918 0.6613 0.4338; 0.1437 0.9022 0.4292; 0.9963 0.5041 0.6883; 0.1395 0.7543 0.6763; 0.0119 0.6632 0.9533; 0.1492 0.8820 0.9493; 0.3348 0.9988 0.2106; 0.5064 0.2563 0.1855; 0.3308 0.1947 0.4297; 0.4878 0.4327 0.4370; 0.3322 0.9720 0.7205; 0.5160 0.2473 0.6695; 0.3528 0.2021 0.9621; 0.5003 0.4226 0.9829; 0.3259 0.5074 0.1999; 0.5022 0.7196 0.2013; 0.3295 0.6544 0.4238; 0.5234 0.9036 0.4340; 0.3139 0.4990 0.6539; 0.5302 0.7490 0.6700; 0.3166 0.6643 0.9693; 0.5107 0.8816 0.9328; 0.6704 0.0042 0.2003; 0.8331 0.2676 0.1922; 0.6677 0.1687 0.4366; 0.8350 0.4134 0.4234; 0.6718 0.0033 0.6979; 0.8334 0.2515 0.6876; 0.6514 0.2095 0.9383; 0.8389 0.4192 0.9366; 0.6860 0.5047 0.2029; 0.8159 0.7424 0.1926; 0.6746 0.6617 0.4204; 0.8337 0.9167 0.4442; 0.6905 0.5084 0.6750; 0.8367 0.7514 0.6881; 0.6712 0.6553 0.9387; 0.8523 0.9013 0.9312"}}, "run_times": ["one phase's search with PET-MAD, and its r²SCAN+rVV10 relaxations in our DFT code, 2 runs (96 atoms): 153 to 211 s each on 8 vCPUs (AMD EPYC).", "r²SCAN+rVV10 relaxations and responses to fields and strains, for 1 phase, in our DFT code (96 atoms): 126 s on one H200.", "the phases relaxed again in r²SCAN, in our DFT code, with steps from PET-MAD (96 atoms): 61 s on 8 vCPUs (AMD EPYC).", "r²SCAN relaxations and responses to fields and strains, for 1 phase, in our DFT code (96 atoms): 76 s on one H200.", "the phases relaxed again in PBEsol, in our DFT code, with steps from PET-MAD (96 atoms): 43 s on 8 vCPUs (AMD EPYC).", "PBEsol relaxations and responses to fields and strains, for 1 phase, in our DFT code (96 atoms): 70 s on one H200.", "the phases relaxed again in LDA, in our DFT code, with steps from PET-MAD (96 atoms): 64 s on 8 vCPUs (AMD EPYC).", "LDA relaxations and responses to fields and strains, for 1 phase, in our DFT code (96 atoms): 68 s on one H200.", "HSE06 relaxations and responses to fields and strains, for 1 phase, in our DFT code (96 atoms): 212 s on one H200."]}